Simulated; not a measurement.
{"formula": "VSiF6", "space_group": "R-3", "property": "lattice thermal conductivity", "of": {"temperature_K": 600}, "method": {"name": "the phonons' Boltzmann equation with three-phonon, four-phonon and isotope scattering but none by spins, and wave-like tunnelling between branches, on forces from r²SCAN+U", "program": "The DFT code, phono3py 4.13 and FourPhonon 1.3, with our own scripts for the force constants", "known_error": "In our test of r²SCAN near 300 K on 44 crystals that are bonded in three dimensions, it lay typically 13% above single crystals' measured values and 50% above polycrystals', and one in ten was off by a factor of 2. None of those was a metal or a magnet, or held hydrogen."}, "notes": ["The crystal is taken as perfectly ordered, and any mixing of its elements on one kind of site, as in a solid solution, would usually lower the conductivity, and greatly if their masses differ widely.", "The conductivity is a mean over directions, for the perfect lattice as it is at 0 K, whether or not that survives to this temperature.", "The force constants were fitted to the forces in 170 randomly displaced supercells, with Born charges found by perturbation theory with PBEsol+U, on the crystal as relaxed in that, with a U of 2.4 eV on V.", "The forces are those of the ferromagnetic state that was calculated, at 0 K. Heat that the spins carry is left out, and so is their scattering of phonons. That scattering would lower the lattice's part, above all where the spins are disordered. In our test at 300 K, MnF₂, MnO and MnTe, and NiO and Fe₂O₃ with a U, came out at 0.7 to 1.4 times their measured conductivities, but Cr₂O₃ at 3.4 times.", "The strongest bonds set the cubic forces' share, which says little of a loosely held atom.", "The carriers' medians are weighted by the heat that each mode carries, and that of the free path needn't be the product of the other two. These medians follow whichever modes still carry the heat, so more scattering can raise them.", "Branches are counted from the lowest at each wavevector.", "The phonons' mesh has 1,089 wavevectors, and a listed mode's share of the heat is that of all its equivalent wavevectors together. The modes nearest Γ also stand for the longer waves that the mesh misses, so their shares, and those of the lowest frequencies, depend on the mesh. The four-phonon rates are sampled at random, so the lifetime and share of a mode that is scattered mostly that way can be far off.", "Tunnelling between branches is in the conductivity, and is left out of the shares of the heat and of the medians.", "The heat capacity and the diffusivity too are the vibrations' alone.", "Wavevectors q are in the reciprocal axes of the conventional cell.", "The remaining notes are on the crystal's structure and ground state.", "In our tests on five chlorides and bromides, the gap in r²SCAN with a U was up to 1.5 eV too narrow. We have tested no fluoride, whose gap may be several eV too narrow.", "r²SCAN+U can choose the wrong magnetic order, or give one to a crystal that really has none."], "caution": "The crystal's structure or ground state is in some doubt; see the notes after the results.", "values": {"conductivity_W_per_m_K": 4.0, "conductivity_by_axis_W_per_m_K": {"a": 3.6, "b": 3.6, "c": 4.6}, "isotopically_pure_conductivity_W_per_m_K": 4.0, "conductivity_in_100_nm_grains_W_per_m_K": 3.3, "conductivity_by_axis_within_one_100_nm_grain_W_per_m_K": {"a": 3.1, "b": 3.1, "c": 3.8}, "frequency_below_which_heat_is_carried_in_100_nm_grains_cm-1": {"50%": 75, "90%": 273}, "percent_of_heat_by_the_lowest_three_branches_in_100_nm_grains": 79, "lattice_thermal_diffusivity_mm2_per_s": 1.2, "isochoric_heat_capacity_MJ_per_m3_K": 3.3, "heat_carriers": {"median_free_path_nm": 14, "median_speed_km_per_s": 3.5, "median_lifetime_ps": 3.7, "percent_of_heat_capacity_that_carries_half_the_heat": 1.3}, "frequency_below_which_heat_is_carried_cm-1": {"50%": 68, "90%": 246}, "percent_of_heat_by_frequency_cm-1": {"0 to 50": 31, "50 to 100": 46, "100 to 150": 8, "150 to 200": 3, "200 to 250": 2, "250 to 300": 3, "300 to 350": 1, "350 to 400": 0, "400 to 450": 0, "over 450": 5}, "percent_of_heat_by_branch": {"1": 40, "2": 31, "3": 12, "4": 2, "5": 3, "6": 1, "7 to 24": 12}, "modes_that_carry_the_most_heat": [{"branch": 1, "at": "q = (1/11, 0, 0)", "equivalent_wavevectors": 6, "frequency_cm-1": 19, "speed_km_per_s": 4.3, "lifetime_ps": 29, "percent_of_heat": 6.2}, {"branch": 2, "at": "q = (1/11, 0, 0)", "equivalent_wavevectors": 6, "frequency_cm-1": 28, "speed_km_per_s": 5.5, "lifetime_ps": 12, "percent_of_heat": 4.2}, {"branch": 2, "at": "q = (0, 1/11, 1/3)", "equivalent_wavevectors": 6, "frequency_cm-1": 34, "speed_km_per_s": 4.7, "lifetime_ps": 11, "percent_of_heat": 2.8}, {"branch": 3, "at": "q = (1/11, 0, 0)", "equivalent_wavevectors": 6, "frequency_cm-1": 38, "speed_km_per_s": 6.2, "lifetime_ps": 5.7, "percent_of_heat": 2.5}, {"branch": 1, "at": "q = (0, 1/11, 1/3)", "equivalent_wavevectors": 6, "frequency_cm-1": 26, "speed_km_per_s": 3.0, "lifetime_ps": 17, "percent_of_heat": 1.8}, {"branch": 1, "at": "q = (1/11, 1/11, 0)", "equivalent_wavevectors": 6, "frequency_cm-1": 29, "speed_km_per_s": 3.2, "lifetime_ps": 17, "percent_of_heat": 1.6}, {"branch": 1, "at": "q = (1/11, 0, 1/3)", "equivalent_wavevectors": 6, "frequency_cm-1": 24, "speed_km_per_s": 2.3, "lifetime_ps": 22, "percent_of_heat": 1.4}, {"branch": 1, "at": "q = (2/11, −1/11, 1/3)", "equivalent_wavevectors": 6, "frequency_cm-1": 40, "speed_km_per_s": 4.2, "lifetime_ps": 8.1, "percent_of_heat": 1.3}], "heat_capacity_weighted_anharmonic_linewidth_percent_of_frequency": 3.6, "cubic_forces_at_classical_thermal_displacements_percent_of_harmonic": 20, "four_phonon_percent_of_heat_carrying_phonons_scattering": 28, "tunnelling_percent_of_conductivity": 11}, "structure": {"cell": {"a": 4.933, "c": 13.118}, "sites": [["V", "3a", 0, 0, 0], ["Si", "3b", 0, 0, 0.5], ["F", "18f", 0.027, 0.2925, 0.5744]], "relaxed_in": "r²SCAN+U (U = 1 eV on V)", "starting_structure": "a calculated one from the Alexandria database"}, "ground_state": {"method": "r²SCAN+U", "program": "dft", "energy_above_hull_meV_per_atom": 0, "magnetic_order": "ferromagnetic", "kind_of_order_is_decided_in_this_method": false}, "notes_on_the_results": {"notes": ["The conductivity would be 43% higher without four-phonon scattering, and 1% lower in the relaxation-time approximation.", "Our own correction for the longest sound waves, which phono3py's mesh samples poorly, gives 9% of the conductivity.", "The grains' walls are taken to scatter every phonon. The conductivity in grains includes 0.42 W/(m K) of tunnelling, which was calculated again with the walls' scattering added to the modes' widths. The values by axis within one grain include tunnelling.", "Tunnelling isn't calculated again for the mean values without four-phonon scattering and with one isotope of each element, but is held at 0.42 W/(m K).", "By the fitted force constants, the lowest optical mode at Γ is 133 cm⁻¹, with 100% of its kinetic energy on F; and the lowest mode of the waves that double the cell, at q = (0, 1/2, 1), is 93 cm⁻¹, moving the atoms mostly perpendicular to c, with 59% of its kinetic energy on F, 25% on V and 16% on Si. A mode can be low because its atoms are heavy, so these shares needn't show which atom is held most loosely.", "A separate calculation of its harmonic spectrum, by frozen waves, found no imaginary mode at its own wavevectors.", "The remaining notes are on the crystal's structure and ground state.", "The magnetic order is undecided, since the lowest states are too close to rank with confidence.", "The gap depends on the order: in r²SCAN+U and on the same k-points, another state, with opposed spins and no net moment, has a gap that is 0.12 eV wider."]}, "run_times": {"this_property": ["Drawing of randomly displaced supercells: 1 s on 4 vCPUs (AMD EPYC).", "r²SCAN+U single point, 126 runs (spin-polarised): from 7 s (32 atoms, 12 k-points) to 19 s (40 atoms, 16 k-points) on 16 vCPUs, summing to 23 min.", "r²SCAN+U single point, 48 runs (spin-polarised): from 13 s (24 atoms, 12 k-points) to 26 s (40 atoms, 6 k-points) on 4 vCPUs (AMD EPYC), summing to 12 min.", "PBEsol+U single point, 2 runs (8 atoms, spin-polarised): 5 s (100 k-points) and 10 s (432 k-points) on 4 vCPUs (AMD EPYC).", "PBEsol+U relaxation (8 atoms, 100 k-points, spin-polarised, 6 steps): 11 s on 4 vCPUs (AMD EPYC).", "PBEsol+U single point with band energies, 3 runs (8 atoms, 432 k-points, spin-polarised): from 12 s (bands at 30 k-points) to 21 s (bands at 146 k-points) on 4 vCPUs (AMD EPYC), summing to 48 s.", "PBEsol+U DFPT permittivity and Born charges with their ground state (8 atoms, 98 k-points, further k-points of its own for the field's response, spin-polarised): 12 s on 16 vCPUs (AMD EPYC).", "phono3py and FourPhonon, phonon Boltzmann transport with three-phonon scattering and randomly sampled four-phonon processes, after a fit of force constants to given forces (8 atoms, 1,089 three-phonon q-points): 3.1 min on 16 vCPUs (AMD EPYC).", "Together these used 7.9 vCPU-hours."]}}